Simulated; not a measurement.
{"material": "amorphous Sb₁₉Si₁₈Te₆₃", "nominal_atomic_percent": {"Sb": 19.0, "Si": 18.0, "Te": 63.0}, "how_its_cells_were_made": "A learned potential (a NEP) cooled 6 melts of about 100 atoms (starting temperature 1200 K) at 0.7 K/ps, under 0.3 GPa, and another, PET-MAD, annealed them. VASP, in r²SCAN+rVV10 without spin, then relaxed each glass's atoms and volume at 0 K. The melts were cooled under a load, which was chosen to bring six trial glasses near their measured densities. So fast a quench leaves more disorder than a real glass has, and the composition may really crystallise or unmix.", "cell": "Number 1 of 6. One cell's values scatter about the glass's.", "atoms_in_the_cell": {"Sb": 18, "Si": 18, "Te": 62}, "structure": {"method": "A learned potential's quench, last relaxed in r²SCAN+rVV10 by our DFT code.", "cubic_cell_side_angstrom": 15.264, "positions_angstrom": {"Sb": [[5.9, 8.4, 9.75], [10.36, 11.19, 3.89], [6.28, 9.24, 3.34], [6.89, 12.89, 5.34], [8.18, 7.04, 0.54], [10.83, 2.95, 15.09], [12.45, 6.74, 14.34], [1.79, 14.18, 9.25], [0.4, 5.66, 4.79], [8.01, 13.83, 12.49], [12.98, 14.32, 9.54], [0.94, 13.44, 13.19], [1.48, 3.04, 5.54], [3.72, 6.61, 1.55], [3.03, 13.54, 4.54], [1.01, 0.73, 2.35], [5.57, 4.71, 2.66], [7.89, 13.65, 1.13]], "Si": [[0.33, 12.0, 6.63], [12.81, 9.59, 1.94], [4.95, 3.92, 8.67], [3.22, 6.66, 7.74], [3.68, 2.91, 14.29], [13.95, 10.74, 9.98], [8.39, 2.24, 8.29], [12.47, 10.41, 8.14], [9.68, 8.2, 9.31], [7.96, 1.34, 4.45], [10.66, 2.0, 8.9], [5.3, 0.22, 7.29], [1.06, 9.32, 12.75], [14.33, 1.0, 0.61], [14.81, 6.86, 0.24], [9.17, 10.47, 9.85], [14.84, 3.01, 14.77], [13.21, 3.44, 7.29]], "Te": [[4.27, 13.18, 7.31], [4.06, 9.0, 7.73], [9.83, 10.87, 12.28], [9.26, 14.41, 4.43], [1.23, 13.15, 2.04], [7.88, 6.89, 12.45], [7.11, 1.01, 13.6], [13.76, 14.34, 14.47], [11.31, 8.53, 3.68], [14.53, 1.92, 4.2], [8.35, 2.15, 2.15], [3.51, 5.5, 10.02], [6.28, 12.44, 14.27], [3.73, 1.66, 8.66], [11.81, 7.99, 7.98], [12.71, 12.05, 2.33], [10.85, 0.4, 10.85], [5.56, 8.4, 0.32], [7.83, 7.22, 7.98], [0.28, 14.5, 6.71], [12.9, 3.39, 13.21], [7.82, 6.77, 3.39], [12.01, 1.2, 6.89], [3.96, 2.47, 1.46], [13.0, 12.32, 11.65], [4.82, 5.11, 13.73], [1.44, 2.98, 13.06], [11.84, 9.38, 14.9], [3.8, 7.86, 4.11], [7.55, 15.12, 8.38], [3.59, 12.47, 11.54], [11.07, 5.47, 1.22], [5.43, 1.0, 4.86], [7.48, 9.78, 13.29], [7.15, 3.71, 9.92], [2.75, 14.35, 15.23], [10.46, 11.94, 8.25], [14.55, 8.55, 11.05], [6.78, 11.11, 9.52], [12.1, 1.36, 1.74], [0.82, 7.09, 7.16], [12.98, 5.09, 5.37], [4.78, 5.12, 6.41], [5.22, 12.41, 3.05], [9.94, 14.35, 14.49], [0.31, 3.06, 8.05], [11.78, 4.24, 9.23], [15.26, 4.65, 1.39], [4.45, 1.01, 12.78], [3.45, 9.74, 11.99], [13.54, 10.77, 5.91], [8.51, 3.29, 5.99], [0.45, 10.95, 14.52], [1.04, 11.35, 9.06], [6.95, 4.36, 0.23], [1.98, 10.98, 5.06], [10.39, 6.97, 11.39], [7.71, 10.23, 5.72], [1.38, 7.0, 13.73], [15.12, 8.53, 2.11], [8.72, 10.96, 1.59], [15.09, 0.41, 10.76]]}}, "density": {"method": "The volume that VASP's r²SCAN+rVV10 gave after the learned potential's quench.", "known_error": "It was about 4% under the measured density in 32 chalcogenide glasses and films.", "g_per_cm3": 4.95}, "thermal_conductivity": {"method": "Calculated by the harmonic theory of Allen and Feldman, in r²SCAN+rVV10 without spin, by our plane-wave PAW DFT code. That relaxed the cell's atoms again at its volume, to 0.003 eV/Å, and found its force constants by perturbation theory, at 300 eV and Γ. They were interpolated to 4×4×4 wavevectors, with the long-ranged forces of the Born charges. A mode's diffusivity sums its couplings to the others by the heat flux, and we gave that sum's delta function a Gaussian's standard deviation of 0.31 meV, which is four spacings of the lower half of the modes. The modes have Bose–Einstein statistics, and the structure is frozen at every temperature. Anharmonicity, the long free paths of sound waves, any electrons' heat and a film's interfaces are left out.", "known_error": "It usually reads low, and it failed its check on changes. For about 35 chalcogenide glasses and films at room temperature, it gave a median of about 0.75 of the measured value, and 0.6 to 1.15 for eight in ten. Most bulk selenides read about 0.7, as did Ge₂Sb₂Te₅, the best-measured film, while one laboratory's films and two Te-rich glasses mostly read high. It followed the changes among bulk Ge–Ga–Se glasses, but among like tellurides it did worse than assuming none. Other temperatures are unchecked, and many such glasses soften or crystallise below 600 K.", "at_300_k_w_per_m_k": 0.112, "along_x_y_and_z_at_300_k_w_per_m_k": [0.124, 0.112, 0.0998], "by_temperature_w_per_m_k": {"100 K": 0.105, "150 K": 0.108, "200 K": 0.11, "250 K": 0.111, "300 K": 0.112, "400 K": 0.112, "500 K": 0.113, "600 K": 0.113}}, "dielectric_response": {"method": "Perturbation theory in r²SCAN+rVV10 by our DFT code, on one shifted k-point, with the ions' part from the harmonic modes at Γ. One soft mode can dominate that part in a cell.", "known_error": "These weren't checked against measurements, and defect levels in a quenched cell's gap can inflate them. In 99 chalcogenide cells the electronic constant was a median 6% above that of a method in VASP, and the static one 9%. In this cell, the program warned that the k-points may be too few for this response.", "electronic_dielectric_constant": 11.0, "static_dielectric_constant": 18.6, "mean_born_charges_e": {"Sb": 2.53, "Si": 1.8, "Te": -1.26}}, "run_times": ["r²SCAN+rVV10 relaxation, perturbation theory with a field and Allen–Feldman sums in our DFT code (98 atoms): 4,359 s on 16 vCPUs (AMD EPYC)."]}